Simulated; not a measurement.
{"formula": "FeSb2Se4", "space_group": "C2/m", "property": "Mössbauer parameters", "of": {"nucleus": "121Sb"}, "method": {"name": "r²SCAN+rVV10", "program": "dft", "known_error": "In our tests its isomer shifts missed 16 measured ones by 0.5 mm/s on average, and its quadrupole couplings missed 83 measured ones of various elements, three of them Sb's, by 10% in the median."}, "notes": ["The parameters are for atoms at rest. Velocities are for the γ ray of 37.13 keV. The coupling is eQVzz, for the ground level's tabulated quadrupole moment Q of −543 mb (Stone, IAEA, INDC(NDS)-0833, 2021). A site's number counts its element's sites in the structure's order.", "The hyperfine field rests on the calculated magnetic order, leaves out its orbital and dipolar parts, and isn't given as a value. At Sb in Pd₂MnSb it was 15% too large (Phys. Rev. C 13, OSTI 7362589).", "The isomer shift is against InSb, from the density at the nucleus by a straight line that is fitted to the measured shifts of 16 sites. In our tests that line put InSb itself at +0.47 mm/s, and not at zero. How well it ranks similar crystals hasn't been tested.", "Spin–orbit coupling is left out, which can move the gradients at and beside Sb. In our tests it moved some heavy elements' by next to nothing, and Bi's in Bi₂Se₃ by over half.", "The gradients are those of the magnetic state, whose order, uneven filling of the orbitals or slight distortion can give a site a gradient or an asymmetry that the structure's symmetry forbids.", "The remaining notes are on the crystal's structure and ground state.", "Without a U, the gap in r²SCAN+rVV10 of a compound with moments on an open d shell can be several times too narrow.", "r²SCAN+rVV10 can choose the wrong magnetic order, or give one to a crystal that really has none."], "structure": {"cell": {"a": 12.862, "b": 3.981, "c": 15.284, "beta": 115.06}, "sites": [["Fe", "2a", 0, 0, 0], ["Fe", "2d", 0, 0.5, 0.5], ["Sb", "4i", 0.1472, 0, 0.3767], ["Sb", "4i", 0.2225, 0, 0.8689], ["Se", "4i", 0.153, 0, 0.5512], ["Se", "4i", 0.1551, 0, 0.1693], ["Se", "4i", 0.3877, 0, 0.0438], ["Se", "4i", 0.4861, 0, 0.3264]], "relaxed_in": "r²SCAN+rVV10", "starting_structure": "a calculated one from the Open Quantum Materials Database"}, "values": {"sites": {"Sb1": {"isomer_shift_mm_per_s": -6.61, "quadrupole_coupling_mm_per_s": 3.81, "Vzz_1e21_V_per_m2": -8.7, "asymmetry": 0.02, "Vzz_axis": "at 33° to its shortest bond (to Se)", "contact_hyperfine_field_T": null}, "Sb2": {"isomer_shift_mm_per_s": -5.96, "quadrupole_coupling_mm_per_s": 7.01, "Vzz_1e21_V_per_m2": -16.0, "asymmetry": 0.01, "Vzz_axis": "at 21° to its shortest bond (to Se)", "contact_hyperfine_field_T": null}}, "mean_isomer_shift_mm_per_s": -6.28}, "ground_state": {"method": "r²SCAN+rVV10", "program": "dft", "energy_above_hull_meV_per_atom": 39, "magnetic_order": "antiferromagnetic"}, "notes_on_the_results": {"notes": ["At Sb1 the calculation gives a contact hyperfine field of size 6.1 T.", "At Sb2 the calculation gives a contact hyperfine field of size 12.0 T.", "By Löwdin's projections, Sb1's valence shell holds 1.90 s and 2.47 p electrons, of which the p orbital along the axis of Vzz holds 0.87 electrons, and the two across it 0.80 each on average; Sb2's valence shell holds 1.89 s and 2.49 p electrons, of which the p orbital along the axis of Vzz holds 0.91 electrons, and the two across it 0.79 each on average. These counts move charge from anions to cations, so they compare only between sites with like neighbours, and to about 0.03 electron. In our tests an imbalance of under 0.2 electron followed the gradient poorly. In a few test crystals an s electron was worth about −19 mm/s of shift, and a p electron +1."]}, "run_times": {"this_property": ["r²SCAN+rVV10 single point with electric field gradients (28 atoms, 60 k-points, spin-polarised): 93 s on 16 vCPUs (AMD EPYC).", "r²SCAN+rVV10 single point (28 atoms, 60 k-points, spin-polarised): 2.5 min on 16 vCPUs (AMD EPYC).", "Together these used 64 vCPU-minutes."]}}